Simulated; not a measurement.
{"series": "SiN(CH3)2* → N(CH3)2* + Si* on CsCl-type RuSi(110)", "what_changes": "the layer that covers the face", "about": "These values are gathered from the members' own records, and the series may have further members that aren't given here. A pair of members is compared in the methods that have both. The methods disagree on it if two put it in opposite orders, each by more than any stated margin, and it's otherwise too close to tell if one is within that margin. Signs are counted likewise. A percentage is null where the mean size is within the margin. Agreement between methods doesn't show that they're right.", "quantities": [{"quantity": "the top above the reactants, in eV", "methods_and_checks": ["Plane-wave PAW DFT. rev-vdW-DF2 made the structures and vibrations, from starts that learned potentials proposed, and r²SCAN+rVV10, optB88-vdW and RPBE are single points on those structures. optB88-vdW is close kin to rev-vdW-DF2, so their agreement shows little. RPBE has no dispersion, so it binds large fragments too weakly, to the slab and to each other. A star marks what is adsorbed. Energies are electronic, with no zero-point energy unless they say so. PET-MAD ran with D3 dispersion. A covered cell keeps its whole layer, and no barrier to getting through that is counted. Against 15 barriers of small molecules on Ru, Rh, Ir and NiAl, derived from measurements (three are those of functionals that match molecular beams, one of them RPBE), the mean absolute error was 0.41 eV (46% of the mean size) in rev-vdW-DF2, 0.50 (55%) in r²SCAN+rVV10, 0.35 (39%) in optB88-vdW and 0.16 (18%) in RPBE. On average rev-vdW-DF2 put the 7 from the gas 0.56 eV (77%) too low, the 5 splittings on the surface 0.29 eV (31%) too low and the 3 recombinations 0.28 eV (22%) too high. In rev-vdW-DF2, 29 differences between them of over 0.2 eV (0.87 on average) were 58% off, and 86% had the right sign. So rev-vdW-DF2 missed our pass mark (0.2 eV and 25%, with differences under 50% off and 85% right in sign). RPBE met it. Trends between faces are barely tested. No measured case had a halogen, a precursor or a large ligand, or was on Mo or a silicide. That check is of clean faces. Among spectators only two values were checked, water's binding among O on Ru and CO's barrier to burning among O on Rh (with 0.44 of a layer, against the measured 0.5), and the mean absolute error was 0.18 eV (20% of the mean size) in rev-vdW-DF2, 0.33 (37%) in r²SCAN+rVV10, 0.18 (21%) in optB88-vdW and 0.27 (30%) in RPBE. These are too few for a pass."], "members": [{"member": "none", "rev-vdW-DF2": 1.23, "r²SCAN+rVV10": 1.48, "optB88-vdW": 1.1, "RPBE": 1.55}, {"member": "C*, 6 in the cell, or 6.2 a nm²", "note": "The saddle's mode hardly changes the reacting N–Si distance, so it's mainly another motion, such as a turn, a slide or an approach to the slab. Its own record lists doubts. ", "rev-vdW-DF2": 0.79, "r²SCAN+rVV10": 1.05, "optB88-vdW": 0.74, "RPBE": 0.72}, {"member": "Si*, 14 in the cell, or 14.4 a nm²", "note": "Its own record lists doubts.", "rev-vdW-DF2": 0.8, "r²SCAN+rVV10": 0.97, "optB88-vdW": 1.03, "RPBE": 0.82}], "agreement": {"margin": 0.05, "all methods but RPBE": {"on_each_member's_sign": {"agree": 3, "disagree": 0}, "on_each_pair's_order": {"agree": 2, "disagree": 1}}, "all methods": {"on_each_member's_sign": {"agree": 3, "disagree": 0}, "on_each_pair's_order": {"agree": 2, "disagree": 1}}, "r²SCAN+rVV10 against rev-vdW-DF2": {"on_each_member's_sign": {"agree": 3, "disagree": 0}, "on_each_pair's_order": {"agree": 2, "disagree": 0, "too_close_to_tell": 1}, "mean_difference": 0.227, "mean_absolute_difference_as_percent_of_the_mean_size": 24.1, "mean_absolute_difference_in_changes_between_members_as_percent_of_their_mean_size": 20.5}, "optB88-vdW against rev-vdW-DF2": {"on_each_member's_sign": {"agree": 3, "disagree": 0}, "on_each_pair's_order": {"agree": 2, "disagree": 0, "too_close_to_tell": 1}, "mean_difference": 0.0167, "mean_absolute_difference_as_percent_of_the_mean_size": 14.5, "mean_absolute_difference_in_changes_between_members_as_percent_of_their_mean_size": 81.8}, "RPBE against rev-vdW-DF2": {"on_each_member's_sign": {"agree": 3, "disagree": 0}, "on_each_pair's_order": {"agree": 2, "disagree": 0, "too_close_to_tell": 1}, "mean_difference": 0.09, "mean_absolute_difference_as_percent_of_the_mean_size": 14.5, "mean_absolute_difference_in_changes_between_members_as_percent_of_their_mean_size": 88.6}}}]}